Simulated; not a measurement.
{"material": "amorphous Al₀.₇Ga₀.₃O₁.₅ on Ge", "family": "amorphous insulators on silicon, germanium and other cubic channels", "design": {"channel": "Ge", "host": "Al", "guest": "Ga", "share": 0.3, "nitrogen": 0}, "what": "one periodic stack of amorphous Al₀.₇Ga₀.₃O₁.₅ and Ge(001), with two interfaces", "formula": "Al42Ga18Ge88O106", "method": "A stack is periodic, with two abrupt interfaces on Ge(001), and has no native oxide, interlayer, hydrogen or fixed charge. The insulator has just enough extra anions to take the electrons of the faces' cut bonds. The insulator was melted and quenched between the faces by the learned potential PET-MAD, with every mass set to 25 u, under restraints that keep the channel whole, its back bonds free of anions, the anions apart and the film unpolarised. Then r²SCAN relaxed it for up to about eight steps at one k-point, with the channel's inner planes held, and lined up the two sides by the potentials at their atoms. The insulator's edges are medians over 6 cells of the glass alone, which PET-MAD quenched and r²SCAN relaxed. They are from PBE0 with 1/ε∞ of exact exchange, in one snapshot of PET-MAD's zero-point and 300 K vibrations. The channel's edges are HSE06's at r²SCAN's lattice, with the valence edge raised as spin–orbit coupling raises r²SCAN's. The code is our DFT code, but for the channel's lattice and spin–orbit shift and the glass's ε∞, which are VASP's.", "check_against_measurements": {"summary": "This method failed its check, against internal photoemission from one group on 12 channels and photoemission from seven groups on silicon. Between channels, a change in the insulator's conduction edge over the channel's valence edge was 0.68 eV off (root mean square), where 0.5 was allowed and predicting no change gives 0.70. A change of insulator was 0.69 eV off for electrons, against 0.64, and 0.87 for holes, against 0.92. Without silica, both were about twice as far off as predicting no change. Against internal photoemission, the conduction edges of insulators other than silica lay 0.5 eV too low on silicon, on average, and 0.5 eV too high on germanium. Barriers for holes were 0.7 eV too high on average, and Al₂O₃'s and HfO₂'s on silicon 0.9 to 2.3 eV too high. Nine of the alloy channels weren't compared, SiGe among them. The channel's gap, which the barrier for electrons subtracts, is unchecked, as are the density, the permittivity and the bonds.", "properties": {}}, "caveats": ["The potential feels no long-range field, and it sets where the ions near the interface end up, and so the interface's dipole. Melting eight pairs again in r²SCAN moved their mean barriers by up to 0.7 eV, and the standard errors leave that out.", "A stack has a gap if r²SCAN gives it over 0.3 eV at its one k-point. The others are averaged in, and the mean is unsound if they are the majority.", "By our own rule, a cell is partly crystallised if its cations' strongest Bragg peak is over half a perfect crystal's. Glassy ones have 0.15 to 0.4 of it, and some lie between.", "The hybrid's gaps of these glasses can miss those of real films by about 2 eV either way. Silica's is 9.9 eV against a measured 8.9 (Afanas'ev and Stesmans, 2000)."], "against_photoemission": "This very pair wasn't compared. In the check's Al₂O₃ on Ge, the insulator's conduction edge over the channel's valence edge is 0.58 eV above one group's measured value, and the barrier for holes is 0.48 eV above what follows from that group's gap of the insulator. This design may miss by another amount.", "this_stack": {"electron_barrier_ev": 1.597, "hole_barrier_ev": 3.994, "r2scan_gap_at_one_k_point_ev": 0.942}, "mean_of_all_stacks": {"electron_barrier_ev": 1.728, "hole_barrier_ev": 3.863, "percent_with_a_gap": 100.0}, "partly_crystallised": false, "strongest_bragg_peak_of_the_cations": 0.172, "mean_atom_of_the_channel_faces": {"bonds_to_insulator_anions": 2.125, "bonds_to_insulator_cations": 0.125, "bonds_along_the_face": 0.0, "share_with_under_four_bonds": 0.0}, "largest_force_left_ev_angstrom": 0.065, "quench_ps": 14.4, "structure_from_learned_potential": {"lattice_angstrom": [[11.361, 0.0, 0.0], [0.0, 11.361, 0.0], [0.0, 0.0, 31.495]], "sites_fractional": [["Ge", 0.9868, 0.9928, 0.4565], ["Ge", 0.2661, 0.2757, 0.4449], ["Ge", 0.0109, 0.5194, 0.4482], ["Ge", 0.2371, 0.7327, 0.4498], ["Ge", 0.5217, 0.9874, 0.4493], ["Ge", 0.7028, 0.2234, 0.4554], ["Ge", 0.4789, 0.4879, 0.4418], ["Ge", 0.7776, 0.7811, 0.4531], ["Ge", 0.1227, 0.3818, 0.4025], ["Ge", 0.3758, 0.1135, 0.4094], ["Ge", 0.1222, 0.8812, 0.4091], ["Ge", 0.3695, 0.6282, 0.4005], ["Ge", 0.6222, 0.3687, 0.4046], ["Ge", 0.8689, 0.1328, 0.4122], ["Ge", 0.6411, 0.8748, 0.4017], ["Ge", 0.8759, 0.6355, 0.4065], ["Ge", 0.9957, 0.2489, 0.3629], ["Ge", 0.2494, 0.9988, 0.3626], ["Ge", 0.0021, 0.7544, 0.3614], ["Ge", 0.2475, 0.5013, 0.3577], ["Ge", 0.4954, 0.244, 0.3614], ["Ge", 0.7587, 0.0078, 0.3605], ["Ge", 0.5041, 0.7533, 0.3604], ["Ge", 0.7517, 0.5007, 0.3629], ["Ge", 0.125, 0.125, 0.3156], ["Ge", 0.375, 0.375, 0.3156], ["Ge", 0.125, 0.625, 0.3156], ["Ge", 0.375, 0.875, 0.3156], ["Ge", 0.625, 0.125, 0.3156], ["Ge", 0.875, 0.375, 0.3156], ["Ge", 0.625, 0.625, 0.3156], ["Ge", 0.875, 0.875, 0.3156], ["Ge", 0.0, 0.0, 0.2705], ["Ge", 0.25, 0.25, 0.2705], ["Ge", 0.0, 0.5, 0.2705], ["Ge", 0.25, 0.75, 0.2705], ["Ge", 0.5, 0.0, 0.2705], ["Ge", 0.75, 0.25, 0.2705], ["Ge", 0.5, 0.5, 0.2705], ["Ge", 0.75, 0.75, 0.2705], ["Ge", 0.125, 0.375, 0.2255], ["Ge", 0.375, 0.125, 0.2255], ["Ge", 0.125, 0.875, 0.2255], ["Ge", 0.375, 0.625, 0.2255], ["Ge", 0.625, 0.375, 0.2255], ["Ge", 0.875, 0.125, 0.2255], ["Ge", 0.625, 0.875, 0.2255], ["Ge", 0.875, 0.625, 0.2255], ["Ge", 0.0, 0.25, 0.1804], ["Ge", 0.25, 0.0, 0.1804], ["Ge", 0.0, 0.75, 0.1804], ["Ge", 0.25, 0.5, 0.1804], ["Ge", 0.5, 0.25, 0.1804], ["Ge", 0.75, 0.0, 0.1804], ["Ge", 0.5, 0.75, 0.1804], ["Ge", 0.75, 0.5, 0.1804], ["Ge", 0.125, 0.125, 0.1353], ["Ge", 0.375, 0.375, 0.1353], ["Ge", 0.125, 0.625, 0.1353], ["Ge", 0.375, 0.875, 0.1353], ["Ge", 0.625, 0.125, 0.1353], ["Ge", 0.875, 0.375, 0.1353], ["Ge", 0.625, 0.625, 0.1353], ["Ge", 0.875, 0.875, 0.1353], ["Ge", 0.0128, 0.9926, 0.0896], ["Ge", 0.2535, 0.2458, 0.0884], ["Ge", 0.0112, 0.4939, 0.0887], ["Ge", 0.2536, 0.7481, 0.0872], ["Ge", 0.5081, 0.9958, 0.0881], ["Ge", 0.7548, 0.2454, 0.0903], ["Ge", 0.5034, 0.5016, 0.0874], ["Ge", 0.7544, 0.747, 0.0907], ["Ge", 0.1339, 0.3679, 0.0394], ["Ge", 0.3796, 0.119, 0.0441], ["Ge", 0.1539, 0.8904, 0.0406], ["Ge", 0.3826, 0.6292, 0.0382], ["Ge", 0.6378, 0.3746, 0.0458], ["Ge", 0.8896, 0.1246, 0.0475], ["Ge", 0.6365, 0.8674, 0.042], ["Ge", 0.894, 0.6326, 0.0487], ["Ge", 0.9903, 0.2527, 0.9959], ["Ge", 0.3012, 0.0019, 0.9806], ["Ge", 0.0166, 0.7599, 0.0029], ["Ge", 0.2913, 0.4652, 0.9934], ["Ge", 0.5091, 0.2533, 0.002], ["Ge", 0.8005, 0.9719, 0.0036], ["Ge", 0.4986, 0.7711, 0.9919], ["Ge", 0.7547, 0.523, 0.0062], ["O", 0.4487, 0.1047, 0.727], ["O", 0.8413, 0.0879, 0.8198], ["Ga", 0.0236, 0.9453, 0.8438], ["Al", 0.2097, 0.385, 0.5334], ["O", 0.1034, 0.4986, 0.5417], ["Al", 0.2059, 0.6129, 0.5263], ["O", 0.2324, 0.8388, 0.7257], ["O", 0.3846, 0.3704, 0.4588], ["O", 0.4266, 0.9096, 0.9827], ["Al", 0.6094, 0.8383, 0.9023], ["Al", 0.9707, 0.5419, 0.5699], ["O", 0.0594, 0.6863, 0.7983], ["O", 0.5868, 0.4885, 0.9195], ["Al", 0.1114, 0.9359, 0.7164], ["O", 0.2028, 0.2787, 0.572], ["Al", 0.1818, 0.7232, 0.8295], ["O", 0.9762, 0.4333, 0.7964], ["O", 0.8788, 0.6934, 0.6475], ["O", 0.3191, 0.4953, 0.5274], ["O", 0.5289, 0.5757, 0.4831], ["O", 0.2269, 0.9076, 0.5592], ["Ga", 0.9155, 0.3001, 0.7598], ["O", 0.5098, 0.8722, 0.72], ["O", 0.4909, 0.8444, 0.8593], ["Ga", 0.8086, 0.7471, 0.8475], ["O", 0.3634, 0.0535, 0.8701], ["O", 0.2983, 0.4569, 0.6144], ["O", 0.9669, 0.2568, 0.868], ["O", 0.9161, 0.467, 0.4863], ["Al", 0.667, 0.1058, 0.9278], ["Al", 0.8648, 0.887, 0.9236], ["O", 0.6988, 0.8878, 0.5889], ["O", 0.2733, 0.4789, 0.936], ["O", 0.9196, 0.8739, 0.9788], ["O", 0.8292, 0.4643, 0.5682], ["Al", 0.2407, 0.514, 0.8828], ["Al", 0.22, 0.0934, 0.6661], ["O", 0.9514, 0.6866, 0.5548], ["O", 0.8249, 0.3209, 0.7071], ["O", 0.6641, 0.4732, 0.7465], ["Ga", 0.4399, 0.8157, 0.8047], ["O", 0.8039, 0.6805, 0.7923], ["O", 0.841, 0.085, 0.6433], ["Al", 0.9406, 0.7597, 0.7692], ["O", 0.2101, 0.0626, 0.7264], ["O", 0.8003, 0.5442, 0.9494], ["Al", 0.1928, 0.5759, 0.62], ["O", 0.2865, 0.7364, 0.504], ["O", 0.5722, 0.9894, 0.9131], ["Ga", 0.6335, 0.3607, 0.7887], ["O", 0.1682, 0.1237, 0.8828], ["O", 0.5395, 0.682, 0.7907], ["O", 0.978, 0.8951, 0.739], ["O", 0.6611, 0.6863, 0.7165], ["O", 0.611, 0.1026, 0.4716], ["Ga", 0.3373, 0.489, 0.7354], ["O", 0.8918, 0.3382, 0.9661], ["O", 0.1594, 0.659, 0.6667], ["Ga", 0.8148, 0.1602, 0.6956], ["Al", 0.0298, 0.3974, 0.8491], ["O", 0.0528, 0.0342, 0.5066], ["Al", 0.6711, 0.4908, 0.8732], ["Al", 0.6743, 0.6237, 0.7675], ["Ga", 0.2352, 0.9652, 0.8893], ["O", 0.6763, 0.0833, 0.7085], ["O", 0.9155, 0.8647, 0.813], ["Al", 0.9973, 0.605, 0.6719], ["O", 0.0591, 0.046, 0.7988], ["O", 0.3313, 0.1356, 0.9514], ["O", 0.5572, 0.7242, 0.6466], ["O", 0.0867, 0.9975, 0.6651], ["Al", 0.6641, 0.9279, 0.7219], ["O", 0.5903, 0.303, 0.6849], ["Al", 0.5766, 0.7839, 0.5949], ["Al", 0.4476, 0.576, 0.82], ["O", 0.4732, 0.8733, 0.4841], ["Ga", 0.5414, 0.7284, 0.4999], ["Ga", 0.0835, 0.1849, 0.5426], ["O", 0.7085, 0.6408, 0.8776], ["O", 0.3073, 0.1924, 0.7991], ["O", 0.965, 0.9976, 0.8949], ["Al", 0.5003, 0.9985, 0.8649], ["Ga", 0.4396, 0.4286, 0.9171], ["O", 0.3307, 0.9715, 0.6677], ["Ga", 0.7043, 0.9848, 0.6344], ["O", 0.3279, 0.6973, 0.8127], ["O", 0.7446, 0.9391, 0.7689], ["O", 0.9887, 0.4959, 0.8935], ["Al", 0.31, 0.1773, 0.8995], ["O", 0.8882, 0.8799, 0.4725], ["Ga", 0.4257, 0.5266, 0.5707], ["Al", 0.4497, 0.1142, 0.7841], ["O", 0.6408, 0.6258, 0.9943], ["O", 0.7004, 0.7505, 0.4994], ["O", 0.5078, 0.2635, 0.7962], ["Al", 0.4181, 0.0162, 0.6243], ["Al", 0.7229, 0.6895, 0.6617], ["O", 0.3908, 0.6385, 0.7104], ["Al", 0.5158, 0.7266, 0.6995], ["Al", 0.9067, 0.0083, 0.7744], ["Al", 0.7153, 0.9997, 0.8213], ["O", 0.9314, 0.762, 0.8896], ["O", 0.5298, 0.7331, 0.9365], ["O", 0.73, 0.2986, 0.5017], ["O", 0.1521, 0.2397, 0.6589], ["Al", 0.3711, 0.324, 0.821], ["O", 0.2026, 0.5761, 0.7476], ["O", 0.0583, 0.6689, 0.9605], ["O", 0.133, 0.6162, 0.4707], ["O", 0.5982, 0.2027, 0.9612], ["O", 0.25, 0.6697, 0.5793], ["O", 0.7834, 0.3862, 0.8777], ["O", 0.5591, 0.069, 0.6401], ["Al", 0.2645, 0.2978, 0.6227], ["O", 0.088, 0.2764, 0.7538], ["O", 0.0719, 0.084, 0.5878], ["O", 0.7159, 0.5173, 0.6551], ["O", 0.4446, 0.8912, 0.5918], ["O", 0.3903, 0.5318, 0.8697], ["O", 0.2966, 0.3741, 0.7001], ["O", 0.7354, 0.7983, 0.9342], ["O", 0.7074, 0.6744, 0.5939], ["O", 0.949, 0.9016, 0.5927], ["Al", 0.2401, 0.6913, 0.7124], ["O", 0.1695, 0.8713, 0.8483], ["Al", 0.8125, 0.2309, 0.8494], ["O", 0.7801, 0.2965, 0.7977], ["Al", 0.365, 0.959, 0.724], ["O", 0.9573, 0.2703, 0.5376], ["Al", 0.55, 0.159, 0.6888], ["O", 0.7198, 0.8832, 0.8594], ["O", 0.1844, 0.4035, 0.8493], ["Al", 0.9782, 0.0241, 0.6263], ["O", 0.1601, 0.6444, 0.8774], ["O", 0.3821, 0.955, 0.7822], ["Ga", 0.0764, 0.9377, 0.5567], ["O", 0.5662, 0.0478, 0.8176], ["O", 0.041, 0.5324, 0.6204], ["O", 0.9612, 0.6582, 0.7261], ["O", 0.5923, 0.4828, 0.826], ["O", 0.1862, 0.2735, 0.4941], ["O", 0.0548, 0.1699, 0.956], ["O", 0.4191, 0.3692, 0.9753], ["Al", 0.7008, 0.5169, 0.5973], ["Al", 0.8528, 0.367, 0.5227], ["O", 0.9137, 0.1329, 0.7393], ["O", 0.7079, 0.1585, 0.8791], ["O", 0.2154, 0.9199, 0.9426], ["O", 0.3369, 0.1562, 0.6286], ["Al", 0.6955, 0.4089, 0.6948], ["Al", 0.0265, 0.143, 0.9034], ["Ga", 0.1368, 0.345, 0.7031], ["Al", 0.0259, 0.6479, 0.9076], ["Ga", 0.8528, 0.7657, 0.5903], ["Al", 0.8702, 0.4268, 0.9225], ["O", 0.0294, 0.4645, 0.7037], ["O", 0.385, 0.4574, 0.7894], ["O", 0.564, 0.4661, 0.5819], ["O", 0.4774, 0.7035, 0.5559], ["Al", 0.6723, 0.6446, 0.9383], ["O", 0.787, 0.0238, 0.9494], ["Ga", 0.166, 0.1473, 0.7758], ["O", 0.7277, 0.8688, 0.6754], ["Al", 0.3361, 0.8029, 0.5607], ["Ga", 0.0441, 0.546, 0.7596], ["O", 0.388, 0.3004, 0.8791]]}, "structure_after_r2scan": {"lattice_angstrom": [[11.361, 0.0, 0.0], [0.0, 11.361, 0.0], [0.0, 0.0, 31.495]], "sites_fractional": [["Ge", 0.9762, 0.9874, 0.4561], ["Ge", 0.271, 0.2799, 0.4452], ["Ge", 0.0052, 0.517, 0.4511], ["Ge", 0.2278, 0.7293, 0.4543], ["Ge", 0.5185, 0.9949, 0.4476], ["Ge", 0.6958, 0.2268, 0.454], ["Ge", 0.4785, 0.4883, 0.4404], ["Ge", 0.7712, 0.7786, 0.4506], ["Ge", 0.1213, 0.3814, 0.4045], ["Ge", 0.3724, 0.1171, 0.4092], ["Ge", 0.1193, 0.8798, 0.4109], ["Ge", 0.3646, 0.6319, 0.4029], ["Ge", 0.6215, 0.3705, 0.4026], ["Ge", 0.8661, 0.1343, 0.4134], ["Ge", 0.6371, 0.8785, 0.401], ["Ge", 0.8753, 0.6324, 0.4069], ["Ge", 0.9959, 0.2484, 0.3627], ["Ge", 0.2484, 0.9974, 0.3625], ["Ge", 0.0014, 0.7523, 0.3614], ["Ge", 0.2456, 0.5018, 0.3586], ["Ge", 0.4934, 0.2442, 0.3603], ["Ge", 0.7592, 0.0088, 0.36], ["Ge", 0.5019, 0.7526, 0.3603], ["Ge", 0.7525, 0.5006, 0.3615], ["Ge", 0.125, 0.125, 0.3156], ["Ge", 0.375, 0.375, 0.3156], ["Ge", 0.125, 0.625, 0.3156], ["Ge", 0.375, 0.875, 0.3156], ["Ge", 0.625, 0.125, 0.3156], ["Ge", 0.875, 0.375, 0.3156], ["Ge", 0.625, 0.625, 0.3156], ["Ge", 0.875, 0.875, 0.3156], ["Ge", 0.0, 0.0, 0.2705], ["Ge", 0.25, 0.25, 0.2705], ["Ge", 0.0, 0.5, 0.2705], ["Ge", 0.25, 0.75, 0.2705], ["Ge", 0.5, 0.0, 0.2705], ["Ge", 0.75, 0.25, 0.2705], ["Ge", 0.5, 0.5, 0.2705], ["Ge", 0.75, 0.75, 0.2705], ["Ge", 0.125, 0.375, 0.2255], ["Ge", 0.375, 0.125, 0.2255], ["Ge", 0.125, 0.875, 0.2255], ["Ge", 0.375, 0.625, 0.2255], ["Ge", 0.625, 0.375, 0.2255], ["Ge", 0.875, 0.125, 0.2255], ["Ge", 0.625, 0.875, 0.2255], ["Ge", 0.875, 0.625, 0.2255], ["Ge", 0.0, 0.25, 0.1804], ["Ge", 0.25, 0.0, 0.1804], ["Ge", 0.0, 0.75, 0.1804], ["Ge", 0.25, 0.5, 0.1804], ["Ge", 0.5, 0.25, 0.1804], ["Ge", 0.75, 0.0, 0.1804], ["Ge", 0.5, 0.75, 0.1804], ["Ge", 0.75, 0.5, 0.1804], ["Ge", 0.125, 0.125, 0.1353], ["Ge", 0.375, 0.375, 0.1353], ["Ge", 0.125, 0.625, 0.1353], ["Ge", 0.375, 0.875, 0.1353], ["Ge", 0.625, 0.125, 0.1353], ["Ge", 0.875, 0.375, 0.1353], ["Ge", 0.625, 0.625, 0.1353], ["Ge", 0.875, 0.875, 0.1353], ["Ge", 0.0088, 0.9946, 0.09], ["Ge", 0.2506, 0.2466, 0.0896], ["Ge", 0.0075, 0.4948, 0.0897], ["Ge", 0.2489, 0.7495, 0.0877], ["Ge", 0.5036, 0.999, 0.0893], ["Ge", 0.75, 0.2481, 0.0915], ["Ge", 0.5002, 0.5019, 0.0886], ["Ge", 0.75, 0.7491, 0.0915], ["Ge", 0.1228, 0.3628, 0.0409], ["Ge", 0.3683, 0.1153, 0.0453], ["Ge", 0.1413, 0.8868, 0.0403], ["Ge", 0.3737, 0.6248, 0.04], ["Ge", 0.6291, 0.3726, 0.0463], ["Ge", 0.8785, 0.1222, 0.049], ["Ge", 0.6245, 0.8658, 0.0435], ["Ge", 0.8834, 0.628, 0.05], ["Ge", 0.9747, 0.2507, 0.9984], ["Ge", 0.2791, 0.9934, 0.985], ["Ge", 0.9997, 0.7569, 0.0051], ["Ge", 0.2755, 0.4625, 0.997], ["Ge", 0.4937, 0.2516, 0.006], ["Ge", 0.7837, 0.9713, 0.0062], ["Ge", 0.4832, 0.7676, 0.9956], ["Ge", 0.7407, 0.5232, 0.0086], ["O", 0.4144, 0.092, 0.7303], ["O", 0.807, 0.0752, 0.8217], ["Ga", 0.9958, 0.9318, 0.8464], ["Al", 0.2025, 0.3687, 0.5361], ["O", 0.0964, 0.4825, 0.5446], ["Al", 0.1972, 0.5981, 0.5301], ["O", 0.2028, 0.822, 0.7293], ["O", 0.394, 0.3689, 0.4603], ["O", 0.4088, 0.9049, 0.9886], ["Al", 0.5839, 0.8301, 0.9046], ["Al", 0.9601, 0.5291, 0.5683], ["O", 0.0319, 0.6757, 0.8022], ["O", 0.5638, 0.482, 0.9233], ["Al", 0.0808, 0.9166, 0.7184], ["O", 0.1613, 0.2573, 0.5709], ["Al", 0.1555, 0.7128, 0.8325], ["O", 0.9492, 0.4228, 0.7999], ["O", 0.858, 0.6832, 0.6541], ["O", 0.3108, 0.4827, 0.5317], ["O", 0.5092, 0.5768, 0.4871], ["O", 0.1795, 0.8934, 0.5672], ["Ga", 0.8855, 0.2872, 0.7618], ["O", 0.4791, 0.8575, 0.7217], ["O", 0.4615, 0.8368, 0.863], ["Ga", 0.7812, 0.7376, 0.8498], ["O", 0.3392, 0.0465, 0.8739], ["O", 0.2383, 0.4204, 0.6257], ["O", 0.9396, 0.2456, 0.8694], ["O", 0.9103, 0.4819, 0.4927], ["Al", 0.6424, 0.0985, 0.9306], ["Al", 0.8416, 0.8787, 0.9269], ["O", 0.6389, 0.8941, 0.5877], ["O", 0.2493, 0.4718, 0.9405], ["O", 0.8976, 0.8692, 0.982], ["O", 0.8176, 0.4556, 0.5694], ["Al", 0.2159, 0.5051, 0.8869], ["Al", 0.1838, 0.0744, 0.6696], ["O", 0.9462, 0.6777, 0.5571], ["O", 0.7935, 0.31, 0.7101], ["O", 0.6332, 0.4642, 0.749], ["Ga", 0.4129, 0.8046, 0.8083], ["O", 0.7756, 0.6685, 0.7947], ["O", 0.8021, 0.0741, 0.6461], ["Al", 0.913, 0.7457, 0.7722], ["O", 0.1755, 0.0448, 0.7297], ["O", 0.7797, 0.5418, 0.9516], ["Al", 0.1661, 0.5545, 0.6231], ["O", 0.2728, 0.7312, 0.51], ["O", 0.5487, 0.9815, 0.916], ["Ga", 0.603, 0.3507, 0.7913], ["O", 0.1426, 0.1118, 0.8858], ["O", 0.514, 0.6709, 0.7947], ["O", 0.9486, 0.8808, 0.7423], ["O", 0.6331, 0.6774, 0.7179], ["O", 0.6089, 0.1052, 0.4723], ["Ga", 0.3099, 0.4734, 0.74], ["O", 0.8741, 0.3436, 0.9722], ["O", 0.1336, 0.6411, 0.67], ["Ga", 0.7774, 0.1496, 0.6984], ["Al", 0.0039, 0.3873, 0.8519], ["O", 0.0331, 0.0247, 0.5085], ["Al", 0.6464, 0.4816, 0.8763], ["Al", 0.6462, 0.6154, 0.769], ["Ga", 0.2117, 0.9546, 0.8918], ["O", 0.6409, 0.0699, 0.7116], ["O", 0.8859, 0.8527, 0.816], ["Al", 0.9742, 0.5884, 0.6751], ["O", 0.0264, 0.0357, 0.8023], ["O", 0.302, 0.1291, 0.9556], ["O", 0.5283, 0.7097, 0.6475], ["O", 0.0511, 0.9793, 0.6674], ["Al", 0.6332, 0.9132, 0.7224], ["O", 0.5618, 0.2899, 0.6892], ["Al", 0.5403, 0.7792, 0.5971], ["Al", 0.4217, 0.5655, 0.8242], ["O", 0.4652, 0.881, 0.4824], ["Ga", 0.5363, 0.7443, 0.4999], ["Ga", 0.0434, 0.1709, 0.543], ["O", 0.6812, 0.6328, 0.8804], ["O", 0.276, 0.1794, 0.8027], ["O", 0.9383, 0.9875, 0.8973], ["Al", 0.4752, 0.991, 0.868], ["Ga", 0.4166, 0.4206, 0.9199], ["O", 0.297, 0.9566, 0.6719], ["Ga", 0.6645, 0.9775, 0.6342], ["O", 0.302, 0.6865, 0.8167], ["O", 0.7147, 0.9226, 0.7695], ["O", 0.9651, 0.4864, 0.8966], ["Al", 0.283, 0.1684, 0.9033], ["O", 0.8808, 0.8731, 0.4731], ["Ga", 0.4638, 0.5296, 0.5426], ["Al", 0.4181, 0.103, 0.787], ["O", 0.6244, 0.6232, 0.9975], ["O", 0.6941, 0.7375, 0.4962], ["O", 0.4776, 0.2521, 0.7992], ["Al", 0.3786, 0.0009, 0.6271], ["Al", 0.6962, 0.6836, 0.6625], ["O", 0.3643, 0.6221, 0.7138], ["Al", 0.4863, 0.7119, 0.7003], ["Al", 0.8776, 0.9961, 0.7766], ["Al", 0.6842, 0.9837, 0.8208], ["O", 0.9048, 0.7532, 0.8924], ["O", 0.5074, 0.727, 0.94], ["O", 0.7044, 0.3199, 0.4975], ["O", 0.1135, 0.2182, 0.664], ["Al", 0.3407, 0.3117, 0.8241], ["O", 0.1764, 0.5627, 0.7518], ["O", 0.036, 0.6661, 0.9622], ["O", 0.1277, 0.6091, 0.4746], ["O", 0.5779, 0.1959, 0.965], ["O", 0.2256, 0.6541, 0.5837], ["O", 0.7596, 0.379, 0.8816], ["O", 0.517, 0.0583, 0.644], ["Al", 0.212, 0.2708, 0.6231], ["O", 0.054, 0.2609, 0.7572], ["O", 0.0176, 0.0761, 0.5893], ["O", 0.6908, 0.5055, 0.6568], ["O", 0.399, 0.8713, 0.5964], ["O", 0.3658, 0.5264, 0.8747], ["O", 0.2698, 0.342, 0.7142], ["O", 0.7114, 0.793, 0.9365], ["O", 0.6965, 0.6713, 0.5994], ["O", 0.907, 0.8891, 0.5961], ["Al", 0.2133, 0.6749, 0.7154], ["O", 0.1425, 0.8609, 0.8515], ["Al", 0.7843, 0.2195, 0.8511], ["O", 0.7516, 0.2884, 0.8004], ["Al", 0.3344, 0.9444, 0.7273], ["O", 0.9277, 0.2562, 0.5246], ["Al", 0.5152, 0.1472, 0.6922], ["O", 0.6882, 0.8715, 0.8603], ["O", 0.1588, 0.3935, 0.8538], ["Al", 0.9386, 0.0108, 0.6301], ["O", 0.135, 0.6347, 0.8806], ["O", 0.3533, 0.9421, 0.7853], ["Ga", 0.0319, 0.9275, 0.5586], ["O", 0.5375, 0.0373, 0.8198], ["O", 0.0103, 0.5241, 0.6218], ["O", 0.9365, 0.6432, 0.7298], ["O", 0.5637, 0.4693, 0.8302], ["O", 0.1946, 0.2701, 0.4936], ["O", 0.0271, 0.1666, 0.9566], ["O", 0.4016, 0.3667, 0.9793], ["Al", 0.6907, 0.5099, 0.5989], ["Al", 0.8324, 0.3704, 0.5204], ["O", 0.8785, 0.1193, 0.7414], ["O", 0.6798, 0.1562, 0.8829], ["O", 0.1999, 0.9084, 0.9452], ["O", 0.2888, 0.1326, 0.6283], ["Al", 0.6655, 0.399, 0.697], ["Al", 1.0, 0.1332, 0.9046], ["Ga", 0.1111, 0.3295, 0.7066], ["Al", 0.0006, 0.6394, 0.9099], ["Ga", 0.8497, 0.7379, 0.5965], ["Al", 0.8465, 0.4205, 0.9259], ["O", 0.0044, 0.4495, 0.7067], ["O", 0.3562, 0.4477, 0.7949], ["O", 0.5635, 0.4589, 0.5763], ["O", 0.4736, 0.6998, 0.5535], ["Al", 0.6487, 0.6376, 0.9408], ["O", 0.7643, 0.0183, 0.952], ["Ga", 0.1354, 0.1337, 0.7783], ["O", 0.6956, 0.8588, 0.6748], ["Al", 0.2905, 0.7923, 0.566], ["Ga", 0.0181, 0.5323, 0.7629], ["O", 0.3616, 0.2917, 0.8826]]}, "definitions": "The barrier for holes is the channel's valence edge less the insulator's, and that for electrons is the insulator's conduction edge less the channel's. By our own rule, the glass's valence edge passes over one filled level for every 20 anions, which in oxides usually puts it 0.2 to 0.7 eV under the highest, and with nitrogen can put it further. Its conduction edge passes over up to as many empty levels that are spread over fewer than ten atoms.", "run_times": ["r²SCAN and HSE06 on the channel's crystal in our DFT code (8 atoms): 44 s on 16 vCPUs (Intel Xeon).", "melt, quench and vibrations of the glass with PET-MAD, 6 runs (125 atoms): 1,809 to 3,033 s each on 4 vCPUs (AMD EPYC, Intel Xeon).", "r²SCAN relaxation of the glass in our DFT code, 6 runs (125 atoms): 130 to 569 s each on 16 vCPUs (AMD EPYC).", "levels of the glass in our DFT code, once with HSE06 and twice with dielectric-dependent PBE0, 6 runs (125 atoms): 205 to 572 s each on 16 vCPUs (AMD EPYC, Intel Xeon).", "melt and quench of the insulator on the channel with PET-MAD, 10 runs (254 atoms): 967 to 1,960 s each on 16 vCPUs (AMD EPYC, Intel Xeon).", "r²SCAN relaxation of the stack in our DFT code, 10 runs (254 atoms): 199 to 619 s each on 16 vCPUs (AMD EPYC, Intel Xeon)."]}